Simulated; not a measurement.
{"material": "amorphous Y₀.₆Hf₀.₄O₁.₄₆N₀.₁₆ on monolayer WS₂", "family": "amorphous insulators on monolayer channels", "design": {"channel": "WS2", "host": "Y", "guest": "Hf", "share": 0.4, "nitrogen": 0.1}, "what": "one periodic stack of amorphous Y₀.₆Hf₀.₄O₁.₄₆N₀.₁₆ and monolayer WS₂, with two interfaces", "formula": "Hf17W12Y25H8N7O65S24", "method": "A stack is periodic, with one perfect trigonal prismatic sheet of 12 formula units between the two faces of a film of the insulator. The film was melted and quenched alone by the learned potential PET-MAD, with every mass set to 25 u, and four hydrogens on each face, which extra anions balance (two H₂O in an oxide). Restraints kept it within 21 Å, the anions apart, and each hydrogen on an anion near its face. That potential, with D3's dispersion, laid the sheet on the film and set the stack's height. Then r²SCAN+rVV10 relaxed its atoms for up to about eight steps at Γ, and r²SCAN at one other k-point lined up the sheet and the film's middle by the potentials at their atoms. The insulator's edges are medians over 6 cells of the glass alone, which PET-MAD quenched and r²SCAN relaxed. They are from PBE0 with 1/ε∞ of exact exchange, in one snapshot of PET-MAD's zero-point and 300 K vibrations. The sheet is cut from the 2H crystal, as r²SCAN+rVV10 relaxes that. Its edges are the free sheet's in HSE06, each moved as spin–orbit coupling moves r²SCAN's. The code is our DFT code, but for the crystal, the spin–orbit shifts and the glass's ε∞, which are VASP's.", "check_against_measurements": {"summary": "This method failed its check, against 20 barriers for holes by photoemission on MoS₂ and WS₂ of one or more layers. A change of insulator was 1.31 eV off (root mean square), where 0.5 was allowed and predicting no change gives 1.28. The values were 1.0 eV off, and the worst, one each of TiO₂ and ZnO, 2.5 eV. Three changes of channel on silica were 0.95 eV off, against 0.57. Six conduction edges by internal photoemission were from 0.4 eV too low to 1.4 eV too high. These figures are from before hydrogen was tethered to the anions in the melt. The channel's gap, which the barrier for electrons subtracts, is unchecked, as are the density, the permittivity and the bonds.", "properties": {}}, "caveats": ["The barriers rest on the dipoles of the film's faces, which the potential and the assumed amount of hydrogen set, and the standard errors leave that out. The potential feels no long-range field, and nothing keeps a film unpolarised. So a stack's barriers are for the film's middle, between faces whose own can differ by 2 eV. An insulator that is grown on a sheet may meet it quite differently, and its screening of the sheet's gap isn't included.", "A stack has a gap if r²SCAN gives it over 0.3 eV at its one k-point. The others are averaged in, and the mean is unsound if they are the majority.", "By our own rule, a cell is partly crystallised if its cations' strongest Bragg peak is over half a perfect crystal's. Glassy ones have 0.15 to 0.4 of it, and some lie between.", "The hybrid's gaps of these glasses can miss those of real films by about 2 eV either way. Silica's is 9.9 eV against a measured 8.9 (Afanas'ev and Stesmans, 2000).", "The quick quench leaves defects in some films, such as molecules of water, or silicon with under four anions."], "against_photoemission": "This very pair wasn't compared. In the check's Y₂O₃ on monolayer WS₂, the barrier for holes is 1.40 eV below one group's measured value. Nitrogen moves the valence edge, and this design may miss by another amount.", "this_stack": {"electron_barrier_ev": 2.608, "hole_barrier_ev": 0.449, "r2scan_gap_at_one_k_point_ev": 1.442}, "mean_of_all_stacks": {"electron_barrier_ev": 2.778, "hole_barrier_ev": 0.283, "percent_with_a_gap": 100.0}, "partly_crystallised": false, "strongest_bragg_peak_of_the_cations": 0.261, "closest_pair_across_without_hydrogen": {"atoms": "S–O", "angstrom": 3.01}, "hydrogens_on_no_anion": 0, "oxygens_with_two_or_more_hydrogens": 0, "quench_ps": 14.4, "structure_from_learned_potential": {"lattice_angstrom": [[10.97, 0.0, 0.0], [-5.485, 9.5, 0.0], [0.0, 0.0, 25.485]], "sites_fractional": [["W", 0.189, 0.6791, 0.0603], ["S", 0.8574, 0.3463, 0.9977], ["S", 0.8548, 0.345, 0.1201], ["W", 0.3547, 0.0108, 0.0583], ["S", 0.0238, 0.678, 0.998], ["S", 0.021, 0.6787, 0.1207], ["W", 0.1889, 0.1785, 0.0588], ["S", 0.8556, 0.8452, 0.9967], ["S", 0.8556, 0.8454, 0.1198], ["W", 0.3567, 0.5124, 0.06], ["S", 0.0229, 0.1804, 0.9977], ["S", 0.0224, 0.1783, 0.1201], ["W", 0.5225, 0.8453, 0.0594], ["S", 0.1916, 0.5142, 0.0003], ["S", 0.189, 0.5118, 0.1214], ["W", 0.5222, 0.346, 0.0581], ["S", 0.1887, 0.0119, 0.9974], ["S", 0.1892, 0.0123, 0.1197], ["W", 0.689, 0.6784, 0.0586], ["S", 0.3548, 0.3462, 0.9976], ["S", 0.3556, 0.3445, 0.1199], ["W", 0.8555, 0.0118, 0.0586], ["S", 0.5212, 0.678, 0.9981], ["S", 0.5237, 0.6791, 0.1207], ["W", 0.6903, 0.1783, 0.0582], ["S", 0.3547, 0.8434, 0.9982], ["S", 0.3564, 0.8473, 0.1208], ["W", 0.8552, 0.5119, 0.0589], ["S", 0.5219, 0.1783, 0.997], ["S", 0.5232, 0.1783, 0.118], ["W", 0.022, 0.8449, 0.0586], ["S", 0.689, 0.5118, 0.9972], ["S", 0.6874, 0.5108, 0.1199], ["W", 0.0225, 0.3456, 0.0597], ["S", 0.6883, 0.0108, 0.9975], ["S", 0.6899, 0.0129, 0.12], ["O", 0.6986, 0.5353, 0.6307], ["Hf", 0.0063, 0.3629, 0.6964], ["Y", 0.1643, 0.9081, 0.5519], ["O", 0.4937, 0.3739, 0.5366], ["Y", 0.4546, 0.5747, 0.8078], ["Y", 0.4186, 0.1738, 0.7679], ["O", 0.5777, 0.1672, 0.8178], ["Hf", 0.1706, 0.2449, 0.7924], ["O", 0.2132, 0.66, 0.3761], ["O", 0.0318, 0.9155, 0.3917], ["Hf", 0.5688, 0.1761, 0.3994], ["O", 0.1544, 0.05, 0.2971], ["O", 0.7463, 0.5067, 0.7289], ["O", 0.494, 0.2205, 0.6902], ["O", 0.5904, 0.2124, 0.314], ["Hf", 0.9064, 0.8716, 0.4614], ["O", 0.0751, 0.523, 0.4734], ["Hf", 0.1145, 0.2115, 0.4865], ["N", 0.0411, 0.3173, 0.775], ["Y", 0.6723, 0.4559, 0.3246], ["Y", 0.9187, 0.677, 0.6658], ["O", 0.2721, 0.4277, 0.48], ["Y", 0.8611, 0.4803, 0.4434], ["Y", 0.5965, 0.248, 0.5297], ["O", 0.7828, 0.1821, 0.3745], ["Hf", 0.2384, 0.026, 0.43], ["O", 0.4004, 0.367, 0.7722], ["N", 0.6295, 0.3907, 0.4041], ["O", 0.9245, 0.185, 0.5132], ["O", 0.8624, 0.6764, 0.4636], ["Y", 0.3541, 0.824, 0.3185], ["O", 0.7392, 0.9604, 0.772], ["N", 0.44, 0.5916, 0.3874], ["O", 0.2675, 0.9602, 0.7795], ["O", 0.0445, 0.6192, 0.7849], ["O", 0.3539, 0.0293, 0.3611], ["O", 0.5183, 0.6504, 0.7187], ["N", 0.4345, 0.1246, 0.4636], ["Hf", 0.0728, 0.9252, 0.7521], ["Hf", 0.3418, 0.4838, 0.3229], ["O", 0.9446, 0.4703, 0.6468], ["O", 0.1183, 0.8094, 0.7014], ["O", 0.243, 0.038, 0.6199], ["O", 0.3861, 0.9485, 0.5597], ["Hf", 0.2665, 0.5957, 0.4416], ["O", 0.7484, 0.6956, 0.3209], ["O", 0.8985, 0.8557, 0.6985], ["O", 0.6637, 0.6568, 0.836], ["O", 0.7996, 0.2507, 0.7164], ["O", 0.1164, 0.7281, 0.2772], ["O", 0.7358, 0.8796, 0.4344], ["O", 0.9962, 0.7101, 0.5822], ["Hf", 0.3722, 0.4613, 0.5603], ["Y", 0.7013, 0.8602, 0.6964], ["Hf", 0.7358, 0.1429, 0.3024], ["O", 0.1414, 0.3667, 0.3399], ["O", 0.2951, 0.6382, 0.812], ["Y", 0.8186, 0.8875, 0.8356], ["O", 0.0928, 0.4477, 0.9004], ["O", 0.4237, 0.3544, 0.3127], ["O", 0.41, 0.7363, 0.4904], ["O", 0.1877, 0.1381, 0.7282], ["O", 0.3075, 0.6148, 0.2814], ["Y", 0.7892, 0.1819, 0.8001], ["O", 0.2732, 0.3817, 0.8547], ["Y", 0.4683, 0.4303, 0.4433], ["Hf", 0.3501, 0.6176, 0.6532], ["Y", 0.9748, 0.7803, 0.3256], ["Y", 0.7162, 0.3444, 0.6629], ["O", 0.8663, 0.3949, 0.8356], ["Y", 0.0274, 0.5304, 0.5607], ["Y", 0.5296, 0.4677, 0.6927], ["N", 0.1012, 0.0166, 0.4934], ["O", 0.2466, 0.2191, 0.4171], ["Y", 0.423, 0.0139, 0.6406], ["Y", 0.6391, 0.7949, 0.3598], ["O", 0.8078, 0.8332, 0.5341], ["Hf", 0.0829, 0.4867, 0.8244], ["O", 0.0495, 0.0567, 0.8175], ["Y", 0.1874, 0.1947, 0.6413], ["O", 0.8791, 0.3216, 0.2725], ["O", 0.3635, 0.9709, 0.2532], ["O", 0.4095, 0.8248, 0.679], ["O", 0.7953, 0.0626, 0.8728], ["O", 0.9647, 0.1155, 0.4257], ["Y", 0.2537, 0.7582, 0.7499], ["Hf", 0.7749, 0.0889, 0.4499], ["O", 0.1948, 0.2616, 0.5596], ["O", 0.191, 0.5498, 0.7038], ["Hf", 0.4311, 0.9301, 0.4844], ["Y", 0.056, 0.5043, 0.309], ["Y", 0.8119, 0.1268, 0.5879], ["Y", 0.07, 0.1438, 0.3517], ["O", 0.5554, 0.9768, 0.4176], ["N", 0.8063, 0.4388, 0.532], ["O", 0.2367, 0.5568, 0.5863], ["O", 0.6382, 0.1712, 0.6064], ["O", 0.2253, 0.8509, 0.4682], ["O", 0.9934, 0.2177, 0.6474], ["O", 0.4241, 0.2402, 0.2214], ["Y", 0.7429, 0.5958, 0.5462], ["Hf", 0.611, 0.7985, 0.5395], ["O", 0.9059, 0.559, 0.3478], ["Y", 0.8243, 0.5642, 0.8066], ["O", 0.8679, 0.0419, 0.3022], ["O", 0.7004, 0.9224, 0.6146], ["O", 0.721, 0.2393, 0.4596], ["O", 0.5584, 0.609, 0.5046], ["O", 0.5823, 0.9226, 0.3086], ["O", 0.6436, 0.9974, 0.5174], ["N", 0.3499, 0.42, 0.6429], ["O", 0.5101, 0.6648, 0.5976], ["Hf", 0.3627, 0.1451, 0.2896], ["O", 0.9381, 0.7913, 0.8039], ["H", 0.3943, 0.9738, 0.2177], ["H", 0.1569, 0.7748, 0.2444], ["H", 0.8807, 0.0112, 0.2683], ["H", 0.4457, 0.2068, 0.1899], ["H", 0.56, 0.1459, 0.8546], ["H", 0.0065, 0.4093, 0.9199], ["H", 0.2217, 0.3881, 0.8849], ["H", 0.8119, 0.0958, 0.9085]]}, "structure_after_r2scan": {"lattice_angstrom": [[10.97, 0.0, 0.0], [-5.485, 9.5, 0.0], [0.0, 0.0, 25.485]], "sites_fractional": [["W", 0.2924, 0.7408, 0.0712], ["S", 0.9582, 0.4076, 0.0108], ["S", 0.9596, 0.4083, 0.1334], ["W", 0.4588, 0.0746, 0.0709], ["S", 0.1254, 0.7402, 0.0095], ["S", 0.126, 0.7416, 0.1328], ["W", 0.2928, 0.242, 0.0709], ["S", 0.9587, 0.9081, 0.0095], ["S", 0.9596, 0.9077, 0.1328], ["W", 0.459, 0.5747, 0.071], ["S", 0.1255, 0.2419, 0.0096], ["S", 0.1266, 0.2415, 0.1331], ["W", 0.626, 0.9079, 0.0713], ["S", 0.2925, 0.5745, 0.0096], ["S", 0.2931, 0.5749, 0.1331], ["W", 0.6253, 0.408, 0.0713], ["S", 0.2925, 0.0749, 0.0092], ["S", 0.292, 0.0749, 0.132], ["W", 0.7923, 0.7413, 0.0712], ["S", 0.4595, 0.4083, 0.0093], ["S", 0.4587, 0.4085, 0.1327], ["W", 0.9596, 0.0748, 0.0714], ["S", 0.626, 0.7416, 0.0095], ["S", 0.6256, 0.7411, 0.1329], ["W", 0.7927, 0.2411, 0.0717], ["S", 0.4591, 0.9076, 0.0096], ["S", 0.4591, 0.9081, 0.1327], ["W", 0.9589, 0.5747, 0.0716], ["S", 0.6264, 0.2414, 0.0097], ["S", 0.6259, 0.2409, 0.1324], ["W", 0.1259, 0.9078, 0.0708], ["S", 0.7924, 0.5745, 0.0098], ["S", 0.7917, 0.5744, 0.1331], ["W", 0.1264, 0.4084, 0.0715], ["S", 0.7928, 0.0749, 0.0099], ["S", 0.7927, 0.0742, 0.1332], ["O", 0.667, 0.517, 0.6271], ["Hf", 0.9786, 0.3503, 0.6927], ["Y", 0.1295, 0.8919, 0.5484], ["O", 0.4598, 0.3534, 0.5322], ["Y", 0.4294, 0.5616, 0.8026], ["Y", 0.3943, 0.1596, 0.7648], ["O", 0.5474, 0.1338, 0.8121], ["Hf", 0.1458, 0.2332, 0.7885], ["O", 0.1678, 0.6435, 0.3726], ["O", 0.0114, 0.9175, 0.384], ["Hf", 0.5356, 0.1544, 0.3961], ["O", 0.1407, 0.0912, 0.2834], ["O", 0.7202, 0.4936, 0.7249], ["O", 0.4658, 0.2061, 0.6869], ["O", 0.5615, 0.1815, 0.3125], ["Hf", 0.879, 0.8616, 0.4543], ["O", 0.039, 0.4988, 0.4688], ["Hf", 0.0813, 0.1966, 0.4821], ["N", 0.0159, 0.3061, 0.7722], ["Y", 0.6287, 0.4239, 0.3179], ["Y", 0.8896, 0.6611, 0.6611], ["O", 0.2406, 0.4129, 0.4763], ["Y", 0.8231, 0.45, 0.4377], ["Y", 0.5617, 0.2271, 0.5262], ["O", 0.7538, 0.1517, 0.3711], ["Hf", 0.2074, 0.0147, 0.427], ["O", 0.3762, 0.3529, 0.7692], ["N", 0.5908, 0.3659, 0.3995], ["O", 0.8918, 0.1715, 0.5093], ["O", 0.8512, 0.671, 0.438], ["Y", 0.3048, 0.794, 0.3123], ["O", 0.7183, 0.951, 0.7649], ["N", 0.3972, 0.5718, 0.3823], ["O", 0.2417, 0.9464, 0.7729], ["O", 0.0193, 0.6035, 0.7805], ["O", 0.3155, 0.021, 0.3554], ["O", 0.4909, 0.6358, 0.7142], ["N", 0.4022, 0.1049, 0.4602], ["Hf", 0.0477, 0.9134, 0.7452], ["Hf", 0.2995, 0.4597, 0.3194], ["O", 0.9154, 0.4544, 0.6421], ["O", 0.0902, 0.7921, 0.6963], ["O", 0.2093, 0.022, 0.617], ["O", 0.3518, 0.9323, 0.5562], ["Hf", 0.2308, 0.5754, 0.4358], ["O", 0.7147, 0.6631, 0.3249], ["O", 0.8722, 0.8425, 0.6934], ["O", 0.6414, 0.6437, 0.8294], ["O", 0.7745, 0.2442, 0.7154], ["O", 0.057, 0.7011, 0.2812], ["O", 0.6912, 0.8523, 0.4356], ["O", 0.9603, 0.6899, 0.5766], ["Hf", 0.3414, 0.4467, 0.5534], ["Y", 0.6727, 0.8444, 0.69], ["Hf", 0.6971, 0.1063, 0.3], ["O", 0.1032, 0.3478, 0.3419], ["O", 0.2711, 0.6254, 0.8067], ["Y", 0.7931, 0.8734, 0.8275], ["O", 0.1096, 0.466, 0.899], ["O", 0.3941, 0.3428, 0.3111], ["O", 0.3753, 0.7149, 0.4849], ["O", 0.1621, 0.1278, 0.7241], ["O", 0.2562, 0.5841, 0.2761], ["Y", 0.7664, 0.1676, 0.7966], ["O", 0.2467, 0.3716, 0.8507], ["Y", 0.4319, 0.4069, 0.4371], ["Hf", 0.3209, 0.6011, 0.6467], ["Y", 0.9246, 0.7139, 0.3488], ["Y", 0.6882, 0.3286, 0.6592], ["O", 0.8453, 0.3822, 0.8348], ["Y", 0.9934, 0.5109, 0.5548], ["Y", 0.4988, 0.4504, 0.689], ["N", 0.0698, 0.0023, 0.4897], ["O", 0.2112, 0.2045, 0.4139], ["Y", 0.3895, 0.9973, 0.6371], ["Y", 0.6037, 0.7736, 0.3578], ["O", 0.7814, 0.8056, 0.5268], ["Hf", 0.059, 0.4757, 0.8218], ["O", 0.0241, 0.0446, 0.8131], ["Y", 0.1564, 0.182, 0.6362], ["O", 0.8496, 0.2711, 0.2652], ["O", 0.3059, 0.9462, 0.249], ["O", 0.3853, 0.8108, 0.6743], ["O", 0.7576, 0.0352, 0.8689], ["O", 0.9246, 0.0802, 0.4243], ["Y", 0.2283, 0.7432, 0.7446], ["Hf", 0.7391, 0.0663, 0.4468], ["O", 0.1634, 0.2465, 0.5547], ["O", 0.1642, 0.5361, 0.6986], ["Hf", 0.3931, 0.9079, 0.481], ["Y", 0.0126, 0.4664, 0.302], ["Y", 0.7798, 0.1099, 0.5837], ["Y", 0.0271, 0.1182, 0.3463], ["O", 0.5181, 0.9541, 0.4139], ["N", 0.7719, 0.4219, 0.5265], ["O", 0.2014, 0.5383, 0.582], ["O", 0.6062, 0.1522, 0.6038], ["O", 0.1892, 0.8338, 0.4644], ["O", 0.9617, 0.2027, 0.6443], ["O", 0.4756, 0.2592, 0.2289], ["Y", 0.7059, 0.5729, 0.5439], ["Hf", 0.5852, 0.7799, 0.53], ["O", 0.8556, 0.4911, 0.3457], ["Y", 0.801, 0.5527, 0.8023], ["O", 0.8099, 0.9812, 0.3082], ["O", 0.682, 0.9037, 0.6077], ["O", 0.6867, 0.2174, 0.4555], ["O", 0.5278, 0.5869, 0.4977], ["O", 0.5345, 0.8906, 0.3039], ["O", 0.609, 0.9783, 0.5145], ["N", 0.3226, 0.407, 0.6376], ["O", 0.4763, 0.6514, 0.5887], ["Hf", 0.3334, 0.1337, 0.2879], ["O", 0.9169, 0.7792, 0.7981], ["H", 0.3518, 0.9638, 0.2156], ["H", 0.0878, 0.7614, 0.2506], ["H", 0.8137, 0.9314, 0.2776], ["H", 0.5402, 0.2301, 0.2174], ["H", 0.5134, 0.0766, 0.8432], ["H", 0.0323, 0.4294, 0.9234], ["H", 0.1971, 0.398, 0.8777], ["H", 0.7742, 0.0697, 0.9044]]}, "definitions": "The barrier for holes is the channel's valence edge less the insulator's, and that for electrons is the insulator's conduction edge less the channel's. By our own rule, the glass's valence edge passes over one filled level for every 20 anions, which in oxides usually puts it 0.2 to 0.7 eV under the highest, and with nitrogen can put it further. Its conduction edge passes over up to as many empty levels that are spread over fewer than ten atoms.", "run_times": ["r²SCAN and HSE06 on the channel in our DFT code, 2 runs (3 to 12 atoms): 22 to 28 s each on 16 vCPUs (AMD EPYC, Intel Xeon).", "melt, quench and vibrations of the glass with PET-MAD, 6 runs (97 atoms): 1,439 to 2,413 s each on 4 vCPUs (AMD EPYC).", "r²SCAN relaxation of the glass in our DFT code, 6 runs (97 atoms): 101 to 722 s each on 16 vCPUs (AMD EPYC, Intel Xeon).", "levels of the glass in our DFT code, once with HSE06 and twice with dielectric-dependent PBE0, 6 runs (97 atoms): 387 to 1,169 s each on 16 vCPUs (AMD EPYC, Intel Xeon).", "melt and quench of the film with PET-MAD, 16 runs (122 atoms): 1,320 to 3,031 s each on 4 vCPUs (AMD EPYC).", "relaxation of the sheet on the film with PET-MAD and D3, 16 runs (158 atoms): 363 to 605 s each on 4 vCPUs (AMD EPYC).", "r²SCAN+rVV10 relaxation of the stack in our DFT code, 15 runs (158 atoms): 81 to 156 s each on 16 vCPUs (AMD EPYC, Intel Xeon).", "r²SCAN+rVV10 relaxation of the stack in our DFT code, with no result as it stopped with an error, 2 runs: 309 to 461 s each on 16 vCPUs (AMD EPYC)."]}